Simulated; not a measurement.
{"subject": "A step of wet etching: the Si–Ge bond of Si(OSiH₃)₂(GeH₃)–GeH₃, attacked in water by OH⁻, with 3 further water molecules", "context": "The cluster is a free molecule that stands for one site of SiGe under its native oxide, with no lattice to hold it. The etchant is met in TMAH, KOH and ammonia baths. Clusters and etchants are crossed systematically, so this needn't be a workable etch, and one step's rate isn't a film's etch rate.", "cluster_smiles": "[SiH3]O[Si:1]([GeH3])(O[SiH3])[GeH3:2]", "etchant_smiles": "[OH-:3]", "numbered_atoms": "1 is the centre, 2 leaves it, and 3 or an atom like it attacks. Protons on N, O, S and halogens are free to move, so the names are of the starting forms.", "total_charge": -1, "method": {"search": "A learned potential (OrbMol-v2), with a correction for the solvent that we fitted to DFT, searched at random for the complexes, intermediates and saddles, with protons passing directly or by way of the other molecules. It kept only paths on which the named etchant breaks the named bond, though a water may bind the centre too, and which leave the cluster's other bonds whole. So an attack by another of the molecules, on another bond or on a capping group may be faster. Most of that search ran on a quicker network that we taught to copy the potential, which then refined the lowest. All structures are closed shells, so no path by way of radicals, or of the solid's own electrons and holes, was searched.", "structures_and_vibrations": "B3LYP-D4 in PySCF, in a C-PCM continuum of water with SMD's radii (but at least 2 Å for metals), then converged the lowest candidates, followed each saddle downhill to both its ends by relaxations in short steps, and gave the vibrations, by differences of its forces. Its basis is def2-SVP on H to F, and def2-TZVP on heavier atoms without the main groups' f functions, with diffuse functions on N, chalcogens and halogens. Every structure, vibration and energy here is from DFT or beyond. ", "energies": "Final energies are single points by PySCF, in the def2-TZVPD basis with density fitting, in SMD's continuum of water at 25 °C, with SMD18's radii for Br and I and at least 2 Å for each metal. Elements past Kr have def2's scalar-relativistic core potentials, and there is no other relativity, no spin–orbit coupling and no counterpoise correction. The second continuum is C-PCM, with 1.2 times the van der Waals radii (1.32 Å for H, and at least 2.4 Å for metals) and no surface tensions. The values in a vacuum are on the same structures. There most ions with two or more negative charges don't bind their last electrons, which only the basis holds in. CCSD(T) is a composite estimate of its basis limit in a vacuum, with ωB97M-V's solvation energy added: Hartree–Fock in quadruple zeta, MP2's correlation extrapolated from triple and quadruple zeta (both by PySCF), and Psi4's DLPNO-CCSD(T) less its local MP2 in triple zeta, with its normal cut-offs, but for a tight one on pairs and looser ones on triples. The bases are jun-cc-pV(n+d)Z for H, B to F and Al to Cl, cc-pwCVnZ for the d block, and aug-cc-pwCVnZ less its highest diffuse shell for the heavier p block, with core potentials from Cu on. The d block's outer cores and the heavier p block's d shells are correlated, and other cores are frozen. On 14 small reactions of ours, the local approximation was 0.014 eV (0.6% of their mean size) from canonical CCSD(T) on average, and at most 0.04 eV (3%), and bound every complex a little too weakly. ωB97M-V was repeated in def2-QZVPPD, as a check of the basis. Psi4 repeated ωB97M-V as a second code, with PCMSolver's IEF-PCM on the same spheres, in the median of five tilings. It began from PySCF's orbitals in a small basis, and took from PySCF SMD's surface tensions and any core potentials' integrals.", "charges_and_bond_orders": "Charges, Wiberg's bond orders (both in intrinsic atomic orbitals) and frontier levels are ωB97M-V's in SMD. Atoms are numbered by their lines in that point's own structure, and angles are in degrees.", "free_energies": "A free energy adds to each method's energy the zero-point and thermal terms of a rigid rotor and harmonic oscillator, with Grimme's free-rotor entropy for soft modes, at 1 mol/L. Each state is the lowest arrangement that was found for it, with no symmetry number or entropy of conformers, so values are for one bond. Changes of conformer and of hydrogen bonds, the moves of protons away from an intermediate's centre or within the reactants' and products' complexes, and a metal's uptake of water are all taken to be fast.", "barriers_and_rates": "The barrier is the largest rise in free energy along the path, from the separate reactants, their complex, or any intermediate that is reached before that rise's top. B3LYP-D4, with estimated thermal terms, judges which minima off the path are so reached. But where such a minimum seemed deep enough to raise the barrier, and its way in lay within about 30 kJ/mol of that top, ωB97M-V at 25 °C settles it for all methods. Every method's barrier is along the path that is lowest by ωB97M-V, which needn't be its own lowest. Rates are Eyring's, with no tunnelling or recrossing. The continuum is that of pure water at 25 °C at every temperature, which is a rough stand-in for a hot or concentrated bath, and its own entropy is counted in the energy. Bringing molecules together costs a gas's entropy here, so a barrier from the separate reactants probably grows too fast with temperature, by roughly 15 kJ/mol in 100 K, and these rates give no reliable activation energy."}, "known_errors": "These calculations missed their check against measurements, in every method. On 31 measured rates of molecules in water, ωB97M-V's barriers are 13 kJ/mol (17%) off on average, which is over a hundredfold in rate. It orders 49 of 53 clearly different pairs of molecules' rates rightly, but its differences are about as far off as the measured ones are large. Against 19 etch rates of Si, Ge and their compounds, each taken as one site's barrier, it's 27 kJ/mol (30%) off, and orders only 16 of 21 clear pairs rightly, so it doesn't predict selectivities. Its 22 activation energies are 30 kJ/mol (51%) too low on average. No molecule tested an oxidation, fluoride's attack on Si, or any bond of Si or Ge but Si–O, and nothing tested HfO₂, ZrO₂, a low-k film or any III–V compound but AlN. For bonds of Ge, ωB97M-V rightly makes SiGe slower than Si in TMAH, but with a barrier 40 kJ/mol (46%) too high. That of Ge in H₂O₂ is 57 (83%) too high, which wrongly makes it slower than Si there, though it really etches far faster. Water's own path also runs in such a bath, so a barrier above water's doesn't mean that this etchant slows the step. In our own tests, three new searches in place of the one, with an earlier and less thorough way of following them up, moved 102 barriers by 4 kJ/mol (6%) on average, 13 of them by over 10, and by at most 26. Converging and vibrating the structures again in a triple-zeta basis on every atom moved 21 smaller cases' barriers by 1.2 kJ/mol (1.4%) on average, and by at most 4. The forces leave out the grid's response. Adding it, on a finer grid, moved 34 structures' free energies by 0.3 kJ/mol on average (0.4% of a typical barrier), and by at most 3.", "separate_reactants": {"about": "The zero of every level is the cluster alone at 1 mol/L, and the etchant together with its waters at 1 mol/L, each in the continuum.", "cluster": {"centre": "Si3", "centre's_charge": 1.13, "centre's_neighbours": [{"atoms": "Si3–Ge5", "group": "GeH₃, which leaves", "length_ang": 2.393, "bond_order": 0.92, "charge": 0.18}, {"atoms": "Si3–O2", "group": "O(Si)", "length_ang": 1.647, "bond_order": 0.73, "charge": -1.0, "hydrogen_bonds_accepted": 0, "angle_from_the_leaving_atom": 110}, {"atoms": "Si3–Ge4", "group": "GeH₃", "length_ang": 2.393, "bond_order": 0.92, "charge": 0.18, "angle_from_the_leaving_atom": 115}, {"atoms": "Si3–O6", "group": "O(Si)", "length_ang": 1.648, "bond_order": 0.73, "charge": -1.0, "hydrogen_bonds_accepted": 0, "angle_from_the_leaving_atom": 107}], "highest_filled_eV": -8.925, "lowest_empty_eV": 0.889}, "etchant_with_its_waters": {"molecules": "OH⁻ + 3 H₂O", "highest_filled_eV": -9.85}}, "mechanism": "associative: the centre takes a new group, and the bond breaks afterwards", "lowest_path_found": [{"point": "the reactants' complex", "molecules": "Ge₂Si₃H₁₂O₂ + OH⁻ + 3 H₂O", "free_energy_at_25_C_kJ_per_mol": {"ωB97M-V": 35.5, "PBE0-D3(BJ)": 37.2, "r²SCAN-D4": 32.9, "LC-ωPBE-D3(BJ)": 37.7, "ωB97M-V in C-PCM": 48.5}, "energy_without_thermal_terms_by_ωB97M-V_kJ_per_mol": -30.6, "centre": "Si3", "centre's_charge": 1.14, "centre's_neighbours": [{"atoms": "Si3–Ge7", "group": "GeH₃, which leaves", "length_ang": 2.395, "bond_order": 0.91, "charge": 0.16}, {"atoms": "Si3–O2", "group": "O(Si)", "length_ang": 1.635, "bond_order": 0.74, "charge": -1.0, "hydrogen_bonds_accepted": 0, "angle_from_the_leaving_atom": 110}, {"atoms": "Si3–Ge4", "group": "GeH₃", "length_ang": 2.395, "bond_order": 0.91, "charge": 0.16, "angle_from_the_leaving_atom": 113}, {"atoms": "Si3–O5", "group": "O(Si)", "length_ang": 1.653, "bond_order": 0.71, "charge": -1.0, "hydrogen_bonds_accepted": 1, "angle_from_the_leaving_atom": 109}]}, {"point": "saddle 1", "what": "Between the two ends of its descents, Si3–O9 forms and H25 moves from O9 to O8.", "unstable_mode_per_cm": "826i", "that_mode_mostly_changes": ["O8–H25", "O9–H25"], "free_energy_at_25_C_kJ_per_mol": {"ωB97M-V": 36.3, "PBE0-D3(BJ)": 41.7, "r²SCAN-D4": 31.6, "LC-ωPBE-D3(BJ)": 42.3, "ωB97M-V in C-PCM": 35.3}, "energy_without_thermal_terms_by_ωB97M-V_kJ_per_mol": -29.3, "centre": "Si3", "centre's_charge": 1.13, "centre's_neighbours": [{"atoms": "Si3–Ge7", "group": "GeH₃, which leaves", "length_ang": 2.385, "bond_order": 0.92, "charge": 0.19}, {"atoms": "Si3–O2", "group": "O(Si)", "length_ang": 1.67, "bond_order": 0.68, "charge": -1.02, "hydrogen_bonds_accepted": 0, "angle_from_the_leaving_atom": 104}, {"atoms": "Si3–Ge4", "group": "GeH₃", "length_ang": 2.391, "bond_order": 0.91, "charge": 0.17, "angle_from_the_leaving_atom": 118}, {"atoms": "Si3–O5", "group": "O(Si)", "length_ang": 1.651, "bond_order": 0.72, "charge": -1.0, "hydrogen_bonds_accepted": 0, "angle_from_the_leaving_atom": 113}, {"atoms": "Si3–O9", "group": "OH₂", "length_ang": 2.806, "bond_order": 0.08, "charge": -0.84, "hydrogen_bonds_accepted": 1, "angle_from_the_leaving_atom": 74}], "other_changing_bonds": [{"atoms": "O8–H25", "length_ang": 1.234, "bond_order": 0.42}, {"atoms": "O9–H25", "length_ang": 1.196, "bond_order": 0.45}]}, {"point": "intermediate 1", "what": "an adduct", "molecules": "Ge₂Si₃H₁₃O₃⁻ + 3 H₂O", "free_energy_at_25_C_kJ_per_mol": {"ωB97M-V": -5.9, "PBE0-D3(BJ)": 2.7, "r²SCAN-D4": -4.3, "LC-ωPBE-D3(BJ)": 8.5, "ωB97M-V in C-PCM": -12.0}, "energy_without_thermal_terms_by_ωB97M-V_kJ_per_mol": -87.5, "centre": "Si3", "centre's_charge": 1.32, "centre's_neighbours": [{"atoms": "Si3–Ge7", "group": "GeH₃, which leaves", "length_ang": 2.591, "bond_order": 0.65, "charge": -0.06}, {"atoms": "Si3–O2", "group": "O(Si)", "length_ang": 1.682, "bond_order": 0.65, "charge": -1.0, "hydrogen_bonds_accepted": 0, "angle_from_the_leaving_atom": 92}, {"atoms": "Si3–Ge4", "group": "GeH₃", "length_ang": 2.413, "bond_order": 0.84, "charge": 0.1, "angle_from_the_leaving_atom": 90}, {"atoms": "Si3–O5", "group": "O(Si)", "length_ang": 1.779, "bond_order": 0.51, "charge": -1.02, "hydrogen_bonds_accepted": 1, "angle_from_the_leaving_atom": 175}, {"atoms": "Si3–O11", "group": "OH", "length_ang": 1.701, "bond_order": 0.68, "charge": -0.87, "hydrogen_bonds_accepted": 1, "angle_from_the_leaving_atom": 85}]}, {"point": "saddle 2", "what": "Between the two ends of its descents, Si3–Ge7 breaks.", "unstable_mode_per_cm": "64i", "that_mode_mostly_changes": ["Si3–Ge7"], "free_energy_at_25_C_kJ_per_mol": {"ωB97M-V": -5.9, "PBE0-D3(BJ)": 4.1, "r²SCAN-D4": -2.7, "LC-ωPBE-D3(BJ)": 13.5, "ωB97M-V in C-PCM": -11.8}, "energy_without_thermal_terms_by_ωB97M-V_kJ_per_mol": -86.3, "note": "By ωB97M-V, with the thermal terms, it lies under a neighbouring minimum, and so is no barrier from that side.", "centre": "Si3", "centre's_charge": 1.38, "centre's_neighbours": [{"atoms": "Si3–Ge7", "group": "GeH₃, which leaves", "length_ang": 2.817, "bond_order": 0.47, "charge": -0.18}, {"atoms": "Si3–O2", "group": "O(Si)", "length_ang": 1.665, "bond_order": 0.68, "charge": -1.0, "hydrogen_bonds_accepted": 0, "angle_from_the_leaving_atom": 90}, {"atoms": "Si3–Ge4", "group": "GeH₃", "length_ang": 2.388, "bond_order": 0.88, "charge": 0.13, "angle_from_the_leaving_atom": 85}, {"atoms": "Si3–O5", "group": "O(Si)", "length_ang": 1.742, "bond_order": 0.55, "charge": -1.02, "hydrogen_bonds_accepted": 1, "angle_from_the_leaving_atom": 174}, {"atoms": "Si3–O11", "group": "OH", "length_ang": 1.687, "bond_order": 0.69, "charge": -0.86, "hydrogen_bonds_accepted": 1, "angle_from_the_leaving_atom": 81}]}, {"point": "intermediate 2", "what": "an intermediate with the bond broken and a new group on the centre", "molecules": "GeSi₃H₁₀O₃ + GeH₃⁻ + 3 H₂O", "free_energy_at_25_C_kJ_per_mol": {"ωB97M-V": -42.0, "PBE0-D3(BJ)": -28.9, "r²SCAN-D4": -37.7, "LC-ωPBE-D3(BJ)": -16.0, "ωB97M-V in C-PCM": -49.1}, "energy_without_thermal_terms_by_ωB97M-V_kJ_per_mol": -113.4, "centre": "Si3", "centre's_charge": 1.55, "centre's_neighbours": [{"atoms": "Si3–Ge7", "group": "GeH₃, which leaves", "length_ang": 4.497, "bond_order": 0, "charge": -0.42}, {"atoms": "Si3–O2", "group": "O(Si)", "length_ang": 1.635, "bond_order": 0.72, "charge": -1.01, "hydrogen_bonds_accepted": 0, "angle_from_the_leaving_atom": 65}, {"atoms": "Si3–Ge4", "group": "GeH₃", "length_ang": 2.374, "bond_order": 0.9, "charge": 0.16, "angle_from_the_leaving_atom": 167}, {"atoms": "Si3–O5", "group": "O(Si)", "length_ang": 1.635, "bond_order": 0.72, "charge": -1.01, "hydrogen_bonds_accepted": 0, "angle_from_the_leaving_atom": 63}, {"atoms": "Si3–O8", "group": "OH", "length_ang": 1.636, "bond_order": 0.78, "charge": -0.91, "hydrogen_bonds_accepted": 1, "angle_from_the_leaving_atom": 84}]}, {"point": "saddle 3", "what": "Between the two ends of its descents, H24 moves from O8 to Ge7.", "unstable_mode_per_cm": "1320i", "that_mode_mostly_changes": ["O8–H24", "Ge7–H24"], "free_energy_at_25_C_kJ_per_mol": {"ωB97M-V": -30.1, "PBE0-D3(BJ)": -24.1, "r²SCAN-D4": -38.4, "LC-ωPBE-D3(BJ)": -13.3, "ωB97M-V in C-PCM": -36.0}, "energy_without_thermal_terms_by_ωB97M-V_kJ_per_mol": -89.1, "centre": "Si3", "centre's_charge": 1.53, "centre's_neighbours": [{"atoms": "Si3–Ge7", "group": "GeH₃, which leaves", "length_ang": 4.051, "bond_order": 0, "charge": -0.13}, {"atoms": "Si3–O2", "group": "O(Si)", "length_ang": 1.651, "bond_order": 0.7, "charge": -1.01, "hydrogen_bonds_accepted": 0, "angle_from_the_leaving_atom": 87}, {"atoms": "Si3–Ge4", "group": "GeH₃", "length_ang": 2.377, "bond_order": 0.9, "charge": 0.15, "angle_from_the_leaving_atom": 156}, {"atoms": "Si3–O5", "group": "O(Si)", "length_ang": 1.644, "bond_order": 0.71, "charge": -1.01, "hydrogen_bonds_accepted": 0, "angle_from_the_leaving_atom": 83}, {"atoms": "Si3–O8", "group": "OH", "length_ang": 1.62, "bond_order": 0.83, "charge": -0.95, "hydrogen_bonds_accepted": 2, "angle_from_the_leaving_atom": 44}], "other_changing_bonds": [{"atoms": "Ge7–H24", "length_ang": 1.851, "bond_order": 0.55}, {"atoms": "O8–H24", "length_ang": 1.252, "bond_order": 0.38}]}, {"point": "the products' complex", "molecules": "GeSi₃H₉O₃⁻ + GeH₄ + 3 H₂O", "free_energy_at_25_C_kJ_per_mol": {"ωB97M-V": -119.8, "PBE0-D3(BJ)": -99.9, "r²SCAN-D4": -114.5, "LC-ωPBE-D3(BJ)": -110.7, "ωB97M-V in C-PCM": -116.2}, "energy_without_thermal_terms_by_ωB97M-V_kJ_per_mol": -177.2, "centre": "Si3", "centre's_charge": 1.54, "centre's_neighbours": [{"atoms": "Si3–Ge7", "group": "GeH₄, which leaves", "length_ang": 4.165, "bond_order": 0, "charge": 0.38}, {"atoms": "Si3–O2", "group": "O(Si)", "length_ang": 1.655, "bond_order": 0.68, "charge": -1.01, "hydrogen_bonds_accepted": 0}, {"atoms": "Si3–Ge4", "group": "GeH₃", "length_ang": 2.388, "bond_order": 0.85, "charge": 0.1}, {"atoms": "Si3–O5", "group": "O(Si)", "length_ang": 1.654, "bond_order": 0.68, "charge": -1.02, "hydrogen_bonds_accepted": 0}, {"atoms": "Si3–O8", "group": "O", "length_ang": 1.588, "bond_order": 0.95, "charge": -1.03, "hydrogen_bonds_accepted": 3}]}], "barrier": {"at_25_C_kJ_per_mol": {"ωB97M-V": 36.3, "PBE0-D3(BJ)": 41.7, "r²SCAN-D4": 32.9, "LC-ωPBE-D3(BJ)": 42.3, "ωB97M-V in C-PCM": 48.5}, "range_over_the_methods_kJ_per_mol": 15.6, "that_range_as_percent_of_ωB97M-V's_barrier": 43, "by_ωB97M-V_it_runs": "from the separate reactants to saddle 1", "its_parts_by_ωB97M-V_kJ_per_mol": {"energy_in_a_vacuum": -88.4, "the_continuum": 59.1, "zero_point_energy": 4.2, "thermal_enthalpy": -3.5, "minus_T_times_entropy": 64.9}, "the_same_rise_by_the_structures'_B3LYP-D4_kJ_per_mol": 47.5, "the_same_rise_in_repeats_kJ_per_mol": {"ωB97M-V/def2-QZVPPD": 39.6, "ωB97M-V by Psi4": 36.0}}, "rates": [{"celsius": 25, "barrier_by_ωB97M-V_kJ_per_mol": 36.3, "log10_of_the_rate_per_second_with_1_mol_per_L_of_etchant": {"ωB97M-V": 6.4, "PBE0-D3(BJ)": 5.5, "r²SCAN-D4": 7.0, "LC-ωPBE-D3(BJ)": 5.4, "ωB97M-V in C-PCM": 4.3}, "log10_of_the_dilute_rate_constant_from_the_separate_reactants_by_ωB97M-V_L_per_mol_s": 6.4}, {"celsius": 80, "barrier_by_ωB97M-V_kJ_per_mol": 47.7, "log10_of_the_rate_per_second_with_1_mol_per_L_of_etchant": {"ωB97M-V": 5.8, "PBE0-D3(BJ)": 5.0, "r²SCAN-D4": 6.5, "LC-ωPBE-D3(BJ)": 4.9, "ωB97M-V in C-PCM": 4.2}}], "net_reaction": {"about": "That bond's reaction with the neutral reagent, between separate molecules in the continuum with no explicit water, each at 1 mol/L but for water, which is pure. Against eight measured equilibria, ωB97M-V's net reactions are 28 kJ/mol (109%) too favourable for the four in which HF replaces a borate's OH, and 6 (47%) off on average for the rest.", "smiles": "O + [SiH3]O[Si]([GeH3])([GeH3])O[SiH3] >> O[Si]([GeH3])(O[SiH3])O[SiH3] + [GeH4]", "free_energy_at_25_C_kJ_per_mol": {"ωB97M-V": -111.1, "PBE0-D3(BJ)": -94.2, "r²SCAN-D4": -108.9, "LC-ωPBE-D3(BJ)": -101.3, "CCSD(T)": -106.2, "ωB97M-V in C-PCM": -114.7}, "energy_without_thermal_terms_by_ωB97M-V_kJ_per_mol": -94.6}, "starts_in_the_search": 8503, "series": ["Si–GeH₃, with GeH₃ or OSiH₃ on the centre, in which what changes is the number of OSiH₃ groups on the centre", "Si(OSiH₃)₂(GeH₃)–GeH₃ with each etchant"], "structures_ang": {"the separate cluster": ["Si -0.542 -0.735 2.701", "O -0.265 -0.852 1.081", "Si 0.354 -0.154 -0.276", "Ge 0.014 -1.708 -2.064", "Ge 2.636 0.463 0.093", "O -0.474 1.237 -0.580", "Si -1.957 1.909 -0.843", "H -0.827 -2.094 3.216", "H 0.654 -0.180 3.380", "H -1.705 0.151 2.946", "H -1.479 -2.077 -2.194", "H 0.810 -3.005 -1.810", "H 0.483 -1.113 -3.408", "H 2.746 1.487 1.244", "H 3.237 1.099 -1.177", "H 3.487 -0.770 0.461", "H -2.732 1.923 0.420", "H -1.749 3.294 -1.323", "H -2.692 1.125 -1.865"], "the reactants' complex": ["Si 2.396 -0.204 1.799", "O 1.265 0.081 0.642", "Si 0.789 0.525 -0.857", "Ge 0.498 -1.447 -2.184", "O -0.659 1.298 -0.659", "Si -2.009 1.800 -1.473", "Ge 2.356 2.072 -1.799", "O -1.203 1.535 2.299", "O -1.573 -1.058 2.418", "O 0.057 -2.963 1.667", "O -2.913 -1.276 0.177", "H 3.112 -1.468 1.509", "H 1.720 -0.292 3.112", "H 3.372 0.914 1.814", "H -0.081 -1.111 -3.574", "H -0.450 -2.454 -1.496", "H 1.861 -2.141 -2.389", "H -3.056 2.105 -0.476", "H -1.682 3.022 -2.248", "H -2.463 0.740 -2.403", "H 2.494 3.332 -0.919", "H 3.751 1.426 -1.939", "H 1.893 2.514 -3.203", "H -0.940 1.636 1.370", "H -2.400 -1.195 1.051", "H -2.132 -1.348 3.153", "H -0.569 -2.224 1.973", "H 0.171 -2.807 0.718", "H -1.356 0.537 2.389", "H -2.249 -1.550 -0.472"], "saddle 1": ["Si -1.580 -0.155 4.075", "O -0.683 -0.785 2.850", "Si -0.477 -0.580 1.205", "Ge 1.215 1.099 1.012", "O -1.953 -0.026 0.716", "Si -2.787 0.645 -0.532", "Ge 0.007 -2.776 0.409", "O 2.232 -0.854 -2.251", "O -0.033 -0.325 -1.554", "O 0.226 1.988 -2.952", "O 3.046 1.627 -2.549", "H -1.010 -0.637 5.355", "H -2.993 -0.598 3.969", "H -1.540 1.329 4.044", "H 0.806 2.260 0.085", "H 1.510 1.710 2.406", "H 2.545 0.520 0.489", "H -2.941 -0.303 -1.660", "H -2.152 1.899 -0.996", "H -4.137 0.965 -0.002", "H -0.926 -3.188 -0.751", "H 1.462 -2.895 -0.090", "H -0.173 -3.827 1.535", "H 2.796 0.658 -2.397", "H 1.078 -0.625 -1.878", "H -0.612 -0.958 -2.002", "H 0.018 1.159 -2.442", "H 1.204 2.023 -2.901", "H 2.660 -1.334 -1.529", "H 3.191 1.984 -1.660"], "intermediate 1": ["Si 1.282 -1.121 -3.229", "O 0.622 -1.229 -1.736", "Si -0.029 -0.348 -0.459", "Ge 1.350 1.388 0.493", "O 0.559 -1.549 0.714", "Si 1.718 -2.689 0.518", "Ge -1.083 1.379 -2.078", "O -2.996 1.456 1.159", "O -1.226 1.630 3.256", "O -0.248 -1.008 3.325", "O -1.633 -0.646 0.024", "H 1.919 -2.424 -3.539", "H 2.311 -0.052 -3.278", "H 0.245 -0.834 -4.252", "H 2.343 1.911 -0.581", "H 0.520 2.633 0.904", "H 2.212 1.016 1.731", "H 2.034 -3.239 1.863", "H 1.277 -3.816 -0.345", "H 2.970 -2.125 -0.053", "H -1.772 2.617 -1.403", "H -2.225 0.865 -3.026", "H -0.126 2.086 -3.105", "H -2.888 2.197 0.541", "H -1.870 1.631 2.505", "H -0.497 2.190 2.947", "H 0.054 -1.202 2.410", "H -0.577 -0.083 3.287", "H -1.685 -1.333 0.709", "H -2.559 0.699 0.700"], "saddle 2": ["Si 1.209 -1.056 -3.238", "O 0.702 -1.270 -1.692", "Si 0.076 -0.436 -0.393", "Ge 1.348 1.391 0.471", "O 0.620 -1.607 0.777", "Si 1.755 -2.786 0.644", "Ge -1.045 1.466 -2.143", "O -2.925 1.459 1.063", "O -1.250 1.600 3.239", "O -0.265 -1.026 3.384", "O -1.554 -0.673 -0.030", "H 1.920 -2.295 -3.635", "H 2.139 0.094 -3.341", "H 0.063 -0.840 -4.155", "H 2.282 1.915 -0.648", "H 0.443 2.581 0.864", "H 2.244 1.078 1.701", "H 2.003 -3.316 2.009", "H 1.304 -3.905 -0.220", "H 3.035 -2.257 0.106", "H -1.741 2.694 -1.420", "H -2.269 0.981 -3.026", "H -0.243 2.266 -3.252", "H -2.773 2.196 0.449", "H -1.861 1.607 2.461", "H -0.507 2.159 2.966", "H 0.058 -1.235 2.482", "H -0.601 -0.104 3.321", "H -1.681 -1.374 0.633", "H -2.487 0.693 0.622"], "intermediate 2": ["Si 1.487 -1.525 -0.950", "O -0.108 -1.145 -0.833", "Si -1.331 -0.074 -0.659", "Ge -2.771 -0.223 -2.541", "O -2.125 -0.443 0.722", "Si -2.598 -1.617 1.779", "Ge 1.176 -0.751 3.012", "O -0.766 1.458 -0.567", "O 0.755 2.215 1.422", "O 1.259 2.047 -2.380", "O 2.979 2.370 -0.248", "H 2.308 -0.614 -0.122", "H 1.671 -2.923 -0.500", "H 1.909 -1.410 -2.368", "H -3.967 0.742 -2.411", "H -3.329 -1.656 -2.678", "H -2.016 0.120 -3.841", "H -4.078 -1.705 1.740", "H -2.165 -1.246 3.144", "H -2.020 -2.926 1.395", "H 2.676 -1.320 3.087", "H 0.627 -1.995 2.168", "H 0.745 -1.369 4.429", "H 0.456 1.904 -1.829", "H 0.869 1.395 1.977", "H -0.222 1.750 0.237", "H 1.082 2.856 -2.882", "H 2.440 2.262 -1.070", "H 3.454 1.530 -0.154", "H 1.603 2.294 0.921"], "saddle 3": ["Si 2.198 -0.708 1.945", "O 1.929 0.037 0.502", "Si 0.749 0.420 -0.587", "Ge 1.233 -0.662 -2.647", "O 0.853 2.045 -0.819", "Si 1.014 3.509 -0.085", "Ge -1.525 1.493 2.589", "O -0.705 0.005 -0.005", "O -1.764 -3.140 -2.171", "O -1.118 -2.645 0.454", "O -2.710 -0.448 -1.884", "H 1.556 0.049 3.046", "H 1.650 -2.088 1.921", "H 3.662 -0.760 2.163", "H 1.209 -2.198 -2.483", "H 2.636 -0.275 -3.167", "H 0.211 -0.295 -3.742", "H -0.317 4.017 0.325", "H 1.886 3.395 1.109", "H 1.622 4.445 -1.059", "H -0.439 2.498 3.135", "H -1.795 0.654 3.897", "H -2.792 2.432 2.603", "H -1.074 0.597 1.034", "H -0.946 -3.063 -2.686", "H -1.471 -3.061 -1.230", "H -0.290 -3.002 0.809", "H -0.949 -1.674 0.341", "H -2.037 -0.206 -1.208", "H -2.475 -1.374 -2.103"], "the products' complex": ["Si -0.008 -2.674 -1.751", "O -0.179 -1.101 -1.313", "Si 0.594 0.195 -0.634", "Ge 2.287 0.911 -2.159", "O 1.373 -0.431 0.683", "Si 2.070 -0.173 2.144", "Ge -2.012 -1.956 1.801", "O -0.431 1.354 -0.273", "O -3.037 1.011 -0.710", "O -0.643 2.325 2.194", "O -0.179 3.724 -1.477", "H 0.511 -2.754 -3.139", "H -1.335 -3.329 -1.689", "H 0.933 -3.377 -0.844", "H 1.698 1.573 -3.428", "H 3.177 -0.260 -2.645", "H 3.239 1.951 -1.521", "H 3.170 -1.153 2.313", "H 2.626 1.200 2.228", "H 1.081 -0.367 3.231", "H -2.872 -1.910 0.527", "H -2.808 -2.648 2.924", "H -1.652 -0.528 2.235", "H -0.265 2.829 -1.042", "H 0.248 3.539 -2.326", "H -2.056 1.115 -0.549", "H -0.993 1.599 2.730", "H -0.558 1.937 1.277", "H -0.727 -2.754 1.524", "H -3.253 0.154 -0.314"]}, "run_times": ["search by a learned potential (OrbMol-v2) plus a model of solvation (30 atoms): 817 s on 32 vCPUs (AMD EPYC).", "convergence of saddles, with the descents to their ends, by B3LYP-D4 in C-PCM water, in PySCF, 4 runs (30 atoms): 967 to 2,319 s each on 16 vCPUs (AMD EPYC).", "relaxation of the lowest candidates by B3LYP-D4 in C-PCM water, in PySCF, 5 runs (30 atoms): 53 to 888 s each on 16 vCPUs (AMD EPYC).", "vibrations by B3LYP-D4 in C-PCM water, in PySCF, 7 runs (30 atoms): 761 to 964 s each on 32 vCPUs (AMD EPYC, Intel Xeon).", "def2-TZVPD single points in PySCF, in four functionals in SMD water, and in ωB97M-V also in C-PCM and a vacuum, 9 runs (30 atoms): 688 to 947 s each on 8 vCPUs (AMD EPYC, Intel Xeon).", "search by a learned potential (OrbMol-v2) plus a model of solvation, 3 runs (11 to 19 atoms): 132 to 298 s each on 16 vCPUs (AMD EPYC).", "relaxation of the lowest candidates by B3LYP-D4 in C-PCM water, in PySCF, 2 runs (17 to 19 atoms): 258 to 553 s each on 8 vCPUs (AMD EPYC).", "vibrations by B3LYP-D4 in C-PCM water, in PySCF, 2 runs (17 to 19 atoms): 325 to 465 s each on 16 vCPUs (AMD EPYC, Intel Xeon).", "relaxation of the lowest candidates by B3LYP-D4 in C-PCM water, in PySCF, 3 runs (3 to 11 atoms): 17 to 108 s each on 4 vCPUs (AMD EPYC).", "vibrations by B3LYP-D4 in C-PCM water, in PySCF, 3 runs (3 to 11 atoms): 7 to 101 s each on 4 vCPUs (AMD EPYC).", "search by a learned potential (OrbMol-v2) plus a model of solvation, 2 runs (3 to 5 atoms): 10 to 15 s each on 4 vCPUs (AMD EPYC).", "ωB97M-V/def2-QZVPPD single point in SMD water, in PySCF, 7 runs (30 atoms): 229 to 333 s each on 32 vCPUs (AMD EPYC, Intel Xeon).", "def2-TZVPD single points in PySCF, in four functionals in SMD water, and in ωB97M-V also in C-PCM and a vacuum, 5 runs (3 to 19 atoms): 18 to 429 s each on 4 vCPUs (AMD EPYC).", "ωB97M-V/def2-QZVPPD single point in SMD water, in PySCF (19 atoms): 221 s on 8 vCPUs (Intel Xeon).", "ωB97M-V/def2-QZVPPD single point in SMD water, in PySCF (11 atoms): 61 s on 4 vCPUs (AMD EPYC)."]}